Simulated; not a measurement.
{"formula": "Pb4Ga4GeS12", "space_group": "P-42_1c", "property": "band gap under pressure", "method": {"name": "r²SCAN, from cells of slightly less and more volume with the shape and atoms relaxed, at 0 K", "program": "dft", "known_error": "In our tests of r²SCAN on nine mostly stiff crystals without moments, the gap's dE/d ln V was on average 1.0 eV from the measured one and its dE/dP 7 meV per GPa, though a soft crystal's error per GPa can be many times that."}, "notes": ["The slopes leave out spin–orbit coupling, which can change them.", "The remaining notes are on the crystal's structure and ground state.", "The gap in r²SCAN is typically 20 to 30% too narrow, by our tests.", "With spin–orbit coupling a gap in r²SCAN is usually too narrow, so it needn't be nearer the real one than the gap without."], "caution": "The crystal's structure or ground state is in some doubt; see the notes after the results.", "values": {"gap_slope_with_pressure_meV_per_GPa": -72.0, "gap_slope_with_log_volume_eV": 2.03, "least_direct_gap_slope_with_log_volume_eV": 2.48, "hydrostatic_bulk_modulus_GPa": 28.3}, "structure": {"cell": {"a": 12.782, "c": 6.21}, "sites": [["Pb", "8e", 0.0079, 0.3166, 0.4057], ["Ga", "8e", 0.148, 0.764, 0.957], ["Ge", "2a", 0, 0, 0], ["S", "8e", 0.019, 0.6406, 0.9652], ["S", "8e", 0.0923, 0.0966, 0.2294], ["S", "8e", 0.1898, 0.7943, 0.3092]], "relaxed_in": "r²SCAN", "starting_structure": "a measured one from the Crystallography Open Database"}, "ground_state": {"method": "r²SCAN", "program": "dft", "energy_above_hull_meV_per_atom": 6, "band_gap_eV": 2.68, "band_gap_with_spin_orbit_eV": 2.4, "magnetic_order": "none"}, "notes_on_the_results": {"notes": ["With 2% less and more volume (steps of 0.02 in ln V), and the shape and atoms relaxed, the pressure changes by +0.60 and −0.53 GPa, which is a bulk modulus of 28.3 GPa. Each 1% of volume changes a by 0.26% and c by 0.48%.", "The r²SCAN gap changes by −41 meV when squeezed and by +40 meV when stretched, so dE/d ln V is 2.03 eV and dE/dP is −72.0 meV per GPa.", "The least direct gap changes by −51 meV when squeezed and by +48 meV when stretched, so its dE/d ln V is 2.48 eV and its dE/dP is −87.9 meV per GPa.", "The remaining notes are on the crystal's structure and ground state.", "The ground state's band edges weren't searched for again with spin–orbit coupling, so its gap with that may be too wide."]}, "run_times": {"this_property": ["r²SCAN relaxation in a fixed cell, 5 runs (42 atoms, 54 k-points): from 37 s (1 step) to 2.6 min (6 steps) on 16 vCPUs (Intel Xeon), summing to 9.2 min.", "r²SCAN single point with band energies, 3 runs (42 atoms, bands at 17 k-points): from 29 s (12 k-points) to 55 s (8 k-points) on 16 vCPUs, summing to 1.9 min.", "Together these used 3.0 vCPU-hours."]}}